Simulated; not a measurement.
{"series": "Responses to fields and strains: AlN with 2n Mg on cation sites and n Ta on cation sites, in a cell of 48 formula units, as a film at -2% strain", "what_changes": "the number n", "about": "These values are gathered from the members' own records, and the series may have further members that aren't given here. A pair of members is compared in the methods that have both. The methods disagree on it if two put it in opposite orders, each by more than any stated margin, and it's otherwise too close to tell if one is within that margin. Signs are counted likewise. A percentage is null where the mean size is within the margin. Agreement between methods doesn't show that they're right.", "quantities": [{"quantity": "the wurtzite phase's static permittivity along c", "methods_and_checks": ["DFT, for one domain at 0 K, from structures that the learned potential PET-MAD proposed. Each functional has its own relaxations. Against measurements, the static permittivity of stress-free cells in r²SCAN+rVV10 had errors of −35 to +15% (9 values) in AlN and its alloys."], "members": [{"member": "n = 0 (Al48N48)", "r²SCAN+rVV10": 8.81, "r²SCAN": 8.84, "PBEsol": 9.41, "LDA": 9.16}, {"member": "n = 4 (Al36Mg8Ta4N48)", "r²SCAN+rVV10": 9.78, "r²SCAN": 9.81, "PBEsol": 10.5, "LDA": 10.27}, {"member": "n = 6 (Al30Mg12Ta6N48)", "r²SCAN+rVV10": 10.53, "r²SCAN": 10.54, "PBEsol": 11.35, "LDA": 11.19}], "agreement": {"margin": 0.05, "all methods": {"on_each_member's_sign": {"agree": 3, "disagree": 0}, "on_each_pair's_order": {"agree": 3, "disagree": 0}}, "r²SCAN against r²SCAN+rVV10": {"on_each_member's_sign": {"agree": 3, "disagree": 0}, "on_each_pair's_order": {"agree": 3, "disagree": 0}, "mean_difference": 0.0233, "mean_absolute_difference_as_percent_of_the_mean_size": 0.2, "mean_absolute_difference_in_changes_between_members_as_percent_of_their_mean_size": 1.2}, "PBEsol against r²SCAN+rVV10": {"on_each_member's_sign": {"agree": 3, "disagree": 0}, "on_each_pair's_order": {"agree": 3, "disagree": 0}, "mean_difference": 0.713, "mean_absolute_difference_as_percent_of_the_mean_size": 7.3, "mean_absolute_difference_in_changes_between_members_as_percent_of_their_mean_size": 12.8}, "LDA against r²SCAN+rVV10": {"on_each_member's_sign": {"agree": 3, "disagree": 0}, "on_each_pair's_order": {"agree": 3, "disagree": 0}, "mean_difference": 0.5, "mean_absolute_difference_as_percent_of_the_mean_size": 5.2, "mean_absolute_difference_in_changes_between_members_as_percent_of_their_mean_size": 18.0}}}, {"quantity": "the wurtzite phase's e33, in C/m²", "methods_and_checks": ["DFT, for one domain at 0 K, from structures that the learned potential PET-MAD proposed. Each functional has its own relaxations. Against measurements, the constants e of stress-free cells in r²SCAN+rVV10 had errors of −13 to +24% (14 values) in AlN and its alloys."], "members": [{"member": "n = 0 (Al48N48)", "r²SCAN+rVV10": 1.18, "r²SCAN": 1.13, "PBEsol": 1.24, "LDA": 1.3}, {"member": "n = 4 (Al36Mg8Ta4N48)", "r²SCAN+rVV10": 1.35, "r²SCAN": 1.29, "PBEsol": 1.41, "LDA": 1.49}, {"member": "n = 6 (Al30Mg12Ta6N48)", "r²SCAN+rVV10": 1.5, "r²SCAN": 1.41, "PBEsol": 1.56, "LDA": 1.7}], "agreement": {"margin": 0.015, "all methods": {"on_each_member's_sign": {"agree": 3, "disagree": 0}, "on_each_pair's_order": {"agree": 3, "disagree": 0}}, "r²SCAN against r²SCAN+rVV10": {"on_each_member's_sign": {"agree": 3, "disagree": 0}, "on_each_pair's_order": {"agree": 3, "disagree": 0}, "mean_difference": -0.0667, "mean_absolute_difference_as_percent_of_the_mean_size": 5.0, "mean_absolute_difference_in_changes_between_members_as_percent_of_their_mean_size": 12.5}, "PBEsol against r²SCAN+rVV10": {"on_each_member's_sign": {"agree": 3, "disagree": 0}, "on_each_pair's_order": {"agree": 3, "disagree": 0}, "mean_difference": 0.06, "mean_absolute_difference_as_percent_of_the_mean_size": 4.5, "mean_absolute_difference_in_changes_between_members_as_percent_of_their_mean_size": 0.0}, "LDA against r²SCAN+rVV10": {"on_each_member's_sign": {"agree": 3, "disagree": 0}, "on_each_pair's_order": {"agree": 3, "disagree": 0}, "mean_difference": 0.153, "mean_absolute_difference_as_percent_of_the_mean_size": 11.4, "mean_absolute_difference_in_changes_between_members_as_percent_of_their_mean_size": 25.0}}}, {"quantity": "the wurtzite phase's d33 with its plane clamped, in pm/V", "methods_and_checks": ["DFT, for one domain at 0 K, from structures that the learned potential PET-MAD proposed. Each functional has its own relaxations. Against measurements, the constants d of stress-free cells in r²SCAN+rVV10 had errors of −22 to +28% (9 values) in AlN and its alloys."], "members": [{"member": "n = 0 (Al48N48)", "r²SCAN+rVV10": 2.65, "r²SCAN": 2.56, "PBEsol": 3.0, "LDA": 3.0}, {"member": "n = 4 (Al36Mg8Ta4N48)", "r²SCAN+rVV10": 3.96, "r²SCAN": 3.8, "PBEsol": 4.47, "LDA": 4.54}, {"member": "n = 6 (Al30Mg12Ta6N48)", "r²SCAN+rVV10": 5.21, "r²SCAN": 4.92, "PBEsol": 5.92, "LDA": 6.21}], "agreement": {"margin": 0.05, "all methods": {"on_each_member's_sign": {"agree": 3, "disagree": 0}, "on_each_pair's_order": {"agree": 3, "disagree": 0}}, "r²SCAN against r²SCAN+rVV10": {"on_each_member's_sign": {"agree": 3, "disagree": 0}, "on_each_pair's_order": {"agree": 3, "disagree": 0}, "mean_difference": -0.18, "mean_absolute_difference_as_percent_of_the_mean_size": 4.6, "mean_absolute_difference_in_changes_between_members_as_percent_of_their_mean_size": 7.8}, "PBEsol against r²SCAN+rVV10": {"on_each_member's_sign": {"agree": 3, "disagree": 0}, "on_each_pair's_order": {"agree": 3, "disagree": 0}, "mean_difference": 0.523, "mean_absolute_difference_as_percent_of_the_mean_size": 13.3, "mean_absolute_difference_in_changes_between_members_as_percent_of_their_mean_size": 14.1}, "LDA against r²SCAN+rVV10": {"on_each_member's_sign": {"agree": 3, "disagree": 0}, "on_each_pair's_order": {"agree": 3, "disagree": 0}, "mean_difference": 0.643, "mean_absolute_difference_as_percent_of_the_mean_size": 16.3, "mean_absolute_difference_in_changes_between_members_as_percent_of_their_mean_size": 25.4}}}, {"quantity": "the wurtzite phase's thickness coupling kt², in %", "methods_and_checks": ["DFT, for one domain at 0 K, from structures that the learned potential PET-MAD proposed. Each functional has its own relaxations. Against measurements, the coupling of stress-free cells in r²SCAN+rVV10 had errors of −4 to +94% (7 values) in AlN and its alloys."], "members": [{"member": "n = 0 (Al48N48)", "r²SCAN+rVV10": 3.9, "r²SCAN": 3.6, "PBEsol": 4.3, "LDA": 4.6}, {"member": "n = 4 (Al36Mg8Ta4N48)", "r²SCAN+rVV10": 5.8, "r²SCAN": 5.4, "PBEsol": 6.3, "LDA": 6.9}, {"member": "n = 6 (Al30Mg12Ta6N48)", "r²SCAN+rVV10": 7.7, "r²SCAN": 6.9, "PBEsol": 8.4, "LDA": 9.6}], "agreement": {"margin": 0.15, "all methods": {"on_each_member's_sign": {"agree": 3, "disagree": 0}, "on_each_pair's_order": {"agree": 3, "disagree": 0}}, "r²SCAN against r²SCAN+rVV10": {"on_each_member's_sign": {"agree": 3, "disagree": 0}, "on_each_pair's_order": {"agree": 3, "disagree": 0}, "mean_difference": -0.5, "mean_absolute_difference_as_percent_of_the_mean_size": 8.6, "mean_absolute_difference_in_changes_between_members_as_percent_of_their_mean_size": 13.2}, "PBEsol against r²SCAN+rVV10": {"on_each_member's_sign": {"agree": 3, "disagree": 0}, "on_each_pair's_order": {"agree": 3, "disagree": 0}, "mean_difference": 0.533, "mean_absolute_difference_as_percent_of_the_mean_size": 9.2, "mean_absolute_difference_in_changes_between_members_as_percent_of_their_mean_size": 7.9}, "LDA against r²SCAN+rVV10": {"on_each_member's_sign": {"agree": 3, "disagree": 0}, "on_each_pair's_order": {"agree": 3, "disagree": 0}, "mean_difference": 1.23, "mean_absolute_difference_as_percent_of_the_mean_size": 21.3, "mean_absolute_difference_in_changes_between_members_as_percent_of_their_mean_size": 31.6}}}, {"quantity": "the wurtzite phase's C33, in GPa", "methods_and_checks": ["DFT, for one domain at 0 K, from structures that the learned potential PET-MAD proposed. Each functional has its own relaxations. Against measurements, the stiffness of stress-free cells in r²SCAN+rVV10 had errors of −16 to +14% (19 values) in AlN and its alloys."], "members": [{"member": "n = 0 (Al48N48)", "r²SCAN+rVV10": 444.0, "r²SCAN": 443.0, "PBEsol": 412.0, "LDA": 432.0}, {"member": "n = 4 (Al36Mg8Ta4N48)", "r²SCAN+rVV10": 341.0, "r²SCAN": 340.0, "PBEsol": 315.0, "LDA": 329.0}, {"member": "n = 6 (Al30Mg12Ta6N48)", "r²SCAN+rVV10": 287.0, "r²SCAN": 287.0, "PBEsol": 263.0, "LDA": 273.0}], "agreement": {"margin": 1.5, "all methods": {"on_each_member's_sign": {"agree": 3, "disagree": 0}, "on_each_pair's_order": {"agree": 3, "disagree": 0}}, "r²SCAN against r²SCAN+rVV10": {"on_each_member's_sign": {"agree": 3, "disagree": 0}, "on_each_pair's_order": {"agree": 3, "disagree": 0}, "mean_difference": -0.667, "mean_absolute_difference_as_percent_of_the_mean_size": 0.2, "mean_absolute_difference_in_changes_between_members_as_percent_of_their_mean_size": 0.6}, "PBEsol against r²SCAN+rVV10": {"on_each_member's_sign": {"agree": 3, "disagree": 0}, "on_each_pair's_order": {"agree": 3, "disagree": 0}, "mean_difference": -27.3, "mean_absolute_difference_as_percent_of_the_mean_size": 7.6, "mean_absolute_difference_in_changes_between_members_as_percent_of_their_mean_size": 5.1}, "LDA against r²SCAN+rVV10": {"on_each_member's_sign": {"agree": 3, "disagree": 0}, "on_each_pair's_order": {"agree": 3, "disagree": 0}, "mean_difference": -12.7, "mean_absolute_difference_as_percent_of_the_mean_size": 3.5, "mean_absolute_difference_in_changes_between_members_as_percent_of_their_mean_size": 1.3}}}]}